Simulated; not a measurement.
{"formula": "CrSnTaO6", "space_group": "P-31c", "property": "altermagnetism and spin splitting", "method": {"name": "r²SCAN+U (U = 1 eV on Cr)", "program": "dft", "known_error": "Its classing of a given order agreed with a second analysis for all 137 antiferromagnets in our tests, so it is as sure as the calculated order and structure."}, "notes": ["These values belong to the calculated collinear order, which may well not be the real one, and another order would have others.", "The values leave out spin–orbit coupling.", "The remaining notes are on the crystal's structure and ground state.", "In our tests on oxides, the gap in r²SCAN with a U missed measured ones by 0.5 eV on average, and was about as often too wide as too narrow.", "r²SCAN+U can choose the wrong magnetic order, or give one to a crystal that really has none."], "structure": {"cell": {"a": 5.161, "c": 8.7}, "sites": [["Cr", "2b", 0, 0, 0], ["Sn", "2c", "1/3", "2/3", 0.25], ["Ta", "2d", "2/3", "1/3", 0.25], ["O", "12i", 0.0121, 0.3386, 0.6266]], "relaxed_in": "r²SCAN+U (U = 1 eV on Cr)", "starting_structure": "a calculated one from the Alexandria database"}, "values": {"is_altermagnet": false, "largest_spin_moment_within_a_sphere_μB": 2.5, "best_other_order_less_best_altermagnet_meV_per_magnetic_atom": -1.4}, "ground_state": {"method": "r²SCAN+U", "program": "dft", "energy_above_hull_meV_per_atom": 177, "magnetic_order": "antiferromagnetic"}, "notes_on_the_results": {"notes": ["In the calculated order, spins are opposed in all of the Cr–Cr pairs at 4.35 Å and in 2/3 at 5.16 Å. The real crystal's pattern can be another.", "It isn't an altermagnet, since a translation takes one spin's atoms to the other's, which makes the two spins' bands the same at every k-point. Of the orders that were searched, the best altermagnet lies 1.4 meV per Cr higher. That compares the best order of each sort on the structure and k-points of the search's rougher runs, and so leaves out what each gains by relaxing."]}}